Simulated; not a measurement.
{"formula": "Ba2CaO3", "space_group": "P-3m1", "property": "Seebeck coefficient against doping and temperature", "of": {"carriers": "holes"}, "method": {"name": "Boltzmann equation at a constant relaxation time, on r²SCAN's bands with spin–orbit coupling", "program": "The DFT code and BoltzTraP2 26.3.1", "known_error": "In our only tests with gaps over 1 eV in r²SCAN, on three oxides and TiCoSb, whose gaps reach 2.2 eV, it fell short of all 14 measured coefficients, typically by a third. Our checks add no k-points between the lines that a note describes, so a value can occasionally be off by several times what they show, above all where many bands cross near an edge, as in a supercell."}, "notes": ["Each mass is that of one parabolic band with as many holes and the same conductivity or Seebeck coefficient.", "The values without an axis are for grains of all orientations side by side.", "While one sign of carrier conducts, the coefficient depends on how the relaxation time changes with energy, and not on its length. The second set of values has scattering in proportion to the density of states, which in doped crystals missed measurements by more, nearly always falling short, and sometimes had the wrong sign.", "Doping only moves the Fermi level in the static crystal's bands, which is crude at 10²¹ per cm³. Phonon drag and polarons are left out, and whether the crystal can be so doped or so heated isn't calculated.", "The remaining notes are on the crystal's structure and ground state.", "The gap in r²SCAN is typically 20 to 30% too narrow, by our tests."], "caution": "Some of these results are doubtful; see the notes after them.", "values": {"net_doping_per_cm3": [1e+18, 1e+19, 1e+20, 1e+21], "seebeck_coefficient_microvolt_per_K": {"300 K": [747, 548, 352, 170], "600 K": [840, 641, 443, 250], "900 K": [887, 689, 491, 294]}, "seebeck_coefficient_with_scattering_by_density_of_states_microvolt_per_K": {"300 K": [683, 485, 289, 108], "600 K": [780, 582, 384, 194], "900 K": [838, 640, 442, 248]}, "seebeck_coefficient_by_axis_microvolt_per_K": {"a": {"300 K": [757, 558, 362, 180], "600 K": [849, 650, 452, 258], "900 K": [894, 696, 497, 301]}, "c": {"300 K": [735, 537, 340, 158], "600 K": [827, 629, 431, 238], "900 K": [877, 679, 481, 285]}}, "conductivity_over_relaxation_time_1e18_per_ohm_m_s": {"300 K": [0.0094, 0.094, 0.93, 8.6], "600 K": [0.0071, 0.071, 0.71, 6.7], "900 K": [0.0057, 0.057, 0.57, 5.5]}, "conductivity_over_relaxation_time_by_axis_1e18_per_ohm_m_s": {"a": {"300 K": [0.0075, 0.075, 0.75, 7.2], "600 K": [0.0062, 0.061, 0.61, 5.9], "900 K": [0.0052, 0.051, 0.51, 5.0]}, "c": {"300 K": [0.013, 0.13, 1.3, 12], "600 K": [0.009, 0.09, 0.89, 8.4], "900 K": [0.0069, 0.069, 0.68, 6.6]}}, "fermi_level_below_the_valence_band_top_eV": {"300 K": [-0.16, -0.1, -0.04, 0.03], "600 K": [-0.39, -0.27, -0.15, -0.02], "900 K": [-0.63, -0.45, -0.28, -0.09]}, "conductivity_mass_in_electron_masses": {"300 K": [3.0, 3.0, 3.0, 3.3], "600 K": [4.0, 4.0, 4.0, 4.2], "900 K": [4.9, 4.9, 4.9, 5.1]}, "seebeck_mass_in_electron_masses": {"300 K": [7.1, 7.1, 7.1, 7.4], "600 K": [7.3, 7.3, 7.3, 7.3], "900 K": [7.0, 7.0, 7.0, 7.0]}, "highest_power_factor_over_relaxation_time_1e10_W_per_m_K2_s": {"300 K": 25, "600 K": 42, "900 K": 48}, "doping_at_that_power_factor_per_cm3": {"300 K": 1e+21, "600 K": 1e+21, "900 K": 1e+21}, "seebeck_coefficient_at_that_power_factor_microvolt_per_K": {"300 K": 170, "600 K": 250, "900 K": 294}, "gap_of_these_bands_eV": 2.69}, "structure": {"cell": {"a": 3.728, "c": 9.281}, "sites": [["Ba", "2d", "1/3", "2/3", 0.3205], ["Ca", "1a", 0, 0, 0], ["O", "1b", 0, 0, 0.5], ["O", "2d", "1/3", "2/3", 0.8585]], "relaxed_in": "r²SCAN", "starting_structure": "a calculated one from the Open Quantum Materials Database"}, "ground_state": {"method": "r²SCAN", "program": "dft", "energy_above_hull_meV_per_atom": 89, "magnetic_order": "none"}, "notes_on_the_results": {"notes": ["The bands have a gap of 2.69 eV, against a gap of 2.71 eV without spin–orbit coupling.", "Within 0.3 eV of their top, the valence bands have maxima at L (3 valleys), at M (3 valleys, 0.14 eV lower), at Γ (one valley, 0.16 eV lower), at a point near k = (0.18, 0, 0.38) (6 valleys, 0.18 eV lower) and further off at other points. Here k is in the reciprocal axes of the conventional cell. Valleys with a barrier of under 15 meV between them count as one. Where two bands cross, the interpolation can make the crossing look like a valley.", "The sums count the calculated bands' states within 1.2 eV of the band edges, with BoltzTraP2's limit on the Fermi function's argument (fd._FD_XMAX) set to 60. For the second set, our script finds the mean squared velocity at each energy in bins of 0.005 meV, on up to eight randomly shifted k-meshes.", "BoltzTraP2 interpolated the bands from 479 k-points that symmetry leaves distinct, and misses further points near the edges by about 1 meV. The crystal's lattice planes lie up to 9.3 Å apart, so each k-point near a band edge was put on a line of 16 across the zone, at right angles to those planes. As a check, the sums were repeated with lines of half as many, and with a Fourier series that is smoother from one line to the next, each time with other random shifts. That changes the given tables of Seebeck coefficients and conductivities by 2% or less, with a coefficient's size taken as at least 86 μV/K and at most 500.", "The highest power factor is sought among the dopings of 10¹⁷ to 10²¹ per cm³ that give the coefficient the carriers' own sign, and leave the Fermi level within 0.5 eV of the gap. At 300, 600 and 900 K it is still rising at one of those limits."]}, "run_times": {"this_property": ["r²SCAN+SOC single point with band energies, 2 runs (6 atoms, 72 k-points): 8 s (bands at 50 k-points) and 11 s (bands at 124 k-points) on 16 vCPUs (AMD EPYC).", "r²SCAN+SOC single point with band energies (6 atoms, 72 k-points, bands at 34 k-points): 13 s on 4 vCPUs (AMD EPYC).", "r²SCAN+SOC single point with band energies, 2 runs (6 atoms, 72 k-points): 47 s (bands at 157 k-points) and 48 s (bands at 156 k-points) on 4 vCPUs (Intel Xeon).", "BoltzTraP2, band interpolation and Boltzmann transport, 3 runs (6 atoms, 9 bands): from 12 s to 19 s (both of those: 479 irreducible k-points) on 4 vCPUs (AMD EPYC), summing to 45 s.", "BoltzTraP2, band interpolation and search for valleys (6 atoms, 9 bands, 172 irreducible k-points): 3 s on 4 vCPUs (AMD EPYC).", "Together these used 15 vCPU-minutes."]}}